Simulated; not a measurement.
{"material": "amorphous Ta₀.₉Nb₀.₁O₂.₅ on GaN", "family": "amorphous insulators on GaN and silicon carbide", "design": {"channel": "GaN", "host": "Ta", "guest": "Nb", "share": 0.1, "nitrogen": 0}, "what": "one periodic stack of amorphous Ta₀.₉Nb₀.₁O₂.₅ and GaN(0001), with two interfaces", "formula": "Ga120Nb3Ta27H18N120O84", "method": "Quenched from the melt with the learned potential PET-MAD, and partly relaxed in r²SCAN with the channel's inner planes held. The barriers use this stack's line-up, HSE06 edges for the channel, and dielectric-dependent PBE0 edges for the vibrating glass. The channel is two mirrored halves, whose backs are capped with hydrogen and face each other across a gap.", "check_against_measurements": {"summary": "Barriers for holes were compared with 18 photoemission values from three groups, mostly of simple oxides on GaN. A change of insulator within one group's values was 0.63 eV off, against 1.03 eV for predicting no change, but among the metal oxides alone it was hardly better than predicting no change. Barriers for electrons failed the same check (1.6 eV off, no better than no change), and oxynitrides, the interface's own dipole and the other properties are unchecked.", "properties": {"barrier for holes": {"bar": "missed, with an error in a change of 0.63 eV, where 0.5 was allowed and predicting no change gives 1.03", "least_change_taken_as_resolved": "0.65 eV"}}, "failed": {"barrier for electrons": "an error in a change of 1.63 eV, against a bar of 0.50 and 1.60 for predicting no change"}}, "known_limit": "Against 12 measured cases on GaN and SiC, ten of this method's conduction edges were within about 0.8 eV, as often high as low. MgO's was about 3 eV too low, and that of an oxide of Al and Ti 1.5 eV too high. So a change in the barrier for electrons between insulators was no better than predicting none.", "caveats": ["By our own rule, a cell is partly crystallised if its cations' strongest Bragg peak is over half a perfect crystal's. Glassy ones have 0.15 to 0.4 of it, and some lie between.", "The hybrid's gaps of these glasses can miss those of real films by about 2 eV either way. Silica's is 9.9 eV against a measured 8.9 (Afanas'ev and Stesmans, 2000), and MgO's barriers on GaN are 2.3 eV for holes and 0.1 for electrons, against a measured 1.2 and 2.8 (Supardan and colleagues, 2019)."], "against_photoemission": "This very pair wasn't compared. In the check's Ta₂O₅ on GaN, the insulator's conduction edge over the channel's valence edge is 0.78 eV above one group's measured value, and the barrier for holes is 0.44 eV above one group's measured value. This design may miss by another amount.", "quench_ps": 13.8, "partly_crystallised": false, "strongest_bragg_peak_of_the_cations": 0.343, "barriers_ev": {"electrons": 0.809, "holes": 1.488}, "r2scan_gap_at_one_k_point_ev": 2.393, "largest_force_left_ev_angstrom": 0.08, "structure_from_learned_potential": {"lattice_angstrom": [[9.567, 5.524, 0.0], [-9.567, 5.524, 0.0], [0.0, 0.0, 46.586]], "sites_fractional": [["Ga", 0.9981, 0.4986, 0.6011], ["Ga", 0.1684, 0.831, 0.6042], ["Ga", 0.9984, 0.0033, 0.6031], ["Ga", 0.1665, 0.335, 0.6021], ["Ga", 0.329, 0.6651, 0.6021], ["Ga", 0.3292, 0.1669, 0.6041], ["Ga", 0.4995, 0.4995, 0.6005], ["Ga", 0.6641, 0.8349, 0.6017], ["Ga", 0.4993, 0.0032, 0.6008], ["Ga", 0.6695, 0.336, 0.6017], ["Ga", 0.8332, 0.6653, 0.6038], ["Ga", 0.8321, 0.1671, 0.6007], ["N", 0.1651, 0.6664, 0.588], ["N", 0.3294, 0.0008, 0.5894], ["N", 0.1651, 0.1678, 0.5884], ["N", 0.3322, 0.5011, 0.5877], ["N", 0.4958, 0.8328, 0.5887], ["N", 0.4985, 0.3304, 0.5893], ["N", 0.6684, 0.6689, 0.5892], ["N", 0.8317, 0.9986, 0.5883], ["N", 0.6657, 0.1688, 0.5869], ["N", 0.8326, 0.5019, 0.5875], ["N", 0.0013, 0.8352, 0.591], ["N", 0.0007, 0.3332, 0.5881], ["Ga", 0.1666, 0.667, 0.5466], ["Ga", 0.3322, 0.0002, 0.5472], ["Ga", 0.1667, 0.1669, 0.5468], ["Ga", 0.3326, 0.5, 0.5463], ["Ga", 0.4992, 0.833, 0.5466], ["Ga", 0.4996, 0.332, 0.547], ["Ga", 0.6677, 0.6672, 0.5469], ["Ga", 0.8336, 0.9999, 0.5465], ["Ga", 0.6667, 0.1673, 0.5459], ["Ga", 0.8331, 0.5003, 0.5463], ["Ga", 0.0005, 0.8336, 0.5478], ["Ga", 0.0005, 0.3335, 0.5464], ["N", 0.0, 0.5, 0.5328], ["N", 0.1667, 0.8333, 0.5328], ["N", 0.0, 0.0, 0.5328], ["N", 0.1667, 0.3333, 0.5328], ["N", 0.3333, 0.6667, 0.5328], ["N", 0.3333, 0.1667, 0.5328], ["N", 0.5, 0.5, 0.5328], ["N", 0.6667, 0.8333, 0.5328], ["N", 0.5, 0.0, 0.5328], ["N", 0.6667, 0.3333, 0.5328], ["N", 0.8333, 0.6667, 0.5328], ["N", 0.8333, 0.1667, 0.5328], ["Ga", 0.0, 0.5, 0.4908], ["Ga", 0.1667, 0.8333, 0.4908], ["Ga", 0.0, 0.0, 0.4908], ["Ga", 0.1667, 0.3333, 0.4908], ["Ga", 0.3333, 0.6667, 0.4908], ["Ga", 0.3333, 0.1667, 0.4908], ["Ga", 0.5, 0.5, 0.4908], ["Ga", 0.6667, 0.8333, 0.4908], ["Ga", 0.5, 0.0, 0.4908], ["Ga", 0.6667, 0.3333, 0.4908], ["Ga", 0.8333, 0.6667, 0.4908], ["Ga", 0.8333, 0.1667, 0.4908], ["N", 0.1667, 0.6667, 0.477], ["N", 0.3333, 1.0, 0.477], ["N", 0.1667, 0.1667, 0.477], ["N", 0.3333, 0.5, 0.477], ["N", 0.5, 0.8333, 0.477], ["N", 0.5, 0.3333, 0.477], ["N", 0.6667, 0.6667, 0.477], ["N", 0.8333, 1.0, 0.477], ["N", 0.6667, 0.1667, 0.477], ["N", 0.8333, 0.5, 0.477], ["N", 0.0, 0.8333, 0.477], ["N", 1.0, 0.3333, 0.477], ["Ga", 0.1667, 0.6667, 0.435], ["Ga", 0.3333, 1.0, 0.435], ["Ga", 0.1667, 0.1667, 0.435], ["Ga", 0.3333, 0.5, 0.435], ["Ga", 0.5, 0.8333, 0.435], ["Ga", 0.5, 0.3333, 0.435], ["Ga", 0.6667, 0.6667, 0.435], ["Ga", 0.8333, 1.0, 0.435], ["Ga", 0.6667, 0.1667, 0.435], ["Ga", 0.8333, 0.5, 0.435], ["Ga", 0.0, 0.8333, 0.435], ["Ga", 1.0, 0.3333, 0.435], ["N", 0.0, 0.5, 0.4213], ["N", 0.1667, 0.8333, 0.4213], ["N", 0.0, 0.0, 0.4213], ["N", 0.1667, 0.3333, 0.4213], ["N", 0.3333, 0.6667, 0.4213], ["N", 0.3333, 0.1667, 0.4213], ["N", 0.5, 0.5, 0.4213], ["N", 0.6667, 0.8333, 0.4213], ["N", 0.5, 0.0, 0.4213], ["N", 0.6667, 0.3333, 0.4213], ["N", 0.8333, 0.6667, 0.4213], ["N", 0.8333, 0.1667, 0.4213], ["Ga", 0.0, 0.5, 0.3793], ["Ga", 0.1667, 0.8333, 0.3793], ["Ga", 0.0, 0.0, 0.3793], ["Ga", 0.1667, 0.3333, 0.3793], ["Ga", 0.3333, 0.6667, 0.3793], ["Ga", 0.3333, 0.1667, 0.3793], ["Ga", 0.5, 0.5, 0.3793], ["Ga", 0.6667, 0.8333, 0.3793], ["Ga", 0.5, 0.0, 0.3793], ["Ga", 0.6667, 0.3333, 0.3793], ["Ga", 0.8333, 0.6667, 0.3793], ["Ga", 0.8333, 0.1667, 0.3793], ["N", 0.1667, 0.6667, 0.3655], ["N", 0.3333, 1.0, 0.3655], ["N", 0.1667, 0.1667, 0.3655], ["N", 0.3333, 0.5, 0.3655], ["N", 0.5, 0.8333, 0.3655], ["N", 0.5, 0.3333, 0.3655], ["N", 0.6667, 0.6667, 0.3655], ["N", 0.8333, 1.0, 0.3655], ["N", 0.6667, 0.1667, 0.3655], ["N", 0.8333, 0.5, 0.3655], ["N", 0.0, 0.8333, 0.3655], ["N", 1.0, 0.3333, 0.3655], ["H", 0.3333, 1.0, 0.3436], ["H", 0.1667, 0.1667, 0.3436], ["H", 0.3333, 0.5, 0.3436], ["H", 0.5, 0.8333, 0.3436], ["H", 0.6667, 0.6667, 0.3436], ["H", 0.6667, 0.1667, 0.3436], ["H", 0.8333, 0.5, 0.3436], ["H", 0.0, 0.8333, 0.3436], ["H", 1.0, 0.3333, 0.3436], ["Ga", 0.0001, 0.5009, 0.0003], ["Ga", 0.1659, 0.8305, 0.9973], ["Ga", 0.0071, 0.0028, 0.0004], ["Ga", 0.1695, 0.3322, 0.0007], ["Ga", 0.3378, 0.6703, 0.0008], ["Ga", 0.332, 0.1678, 0.001], ["Ga", 0.5013, 0.4988, 0.0013], ["Ga", 0.6681, 0.8328, 0.0005], ["Ga", 0.5053, 0.005, 0.9997], ["Ga", 0.6671, 0.3345, 0.0017], ["Ga", 0.8309, 0.6652, 0.9992], ["Ga", 0.8356, 0.1692, 0.0002], ["N", 0.1683, 0.667, 0.0134], ["N", 0.3325, 0.9982, 0.012], ["N", 0.1692, 0.1682, 0.016], ["N", 0.3356, 0.5026, 0.0136], ["N", 0.504, 0.8379, 0.0139], ["N", 0.5001, 0.3323, 0.0149], ["N", 0.6674, 0.6666, 0.0146], ["N", 0.8367, 0.0012, 0.0127], ["N", 0.6699, 0.1696, 0.0147], ["N", 0.8338, 0.5013, 0.0143], ["N", 0.0003, 0.8302, 0.0125], ["N", 0.0026, 0.3353, 0.0134], ["Ga", 0.1667, 0.6671, 0.0553], ["Ga", 0.3329, 0.9993, 0.0548], ["Ga", 0.1672, 0.1669, 0.0566], ["Ga", 0.3336, 0.5003, 0.0557], ["Ga", 0.5009, 0.8343, 0.0557], ["Ga", 0.5, 0.3331, 0.0562], ["Ga", 0.6673, 0.6666, 0.0559], ["Ga", 0.8341, 0.0002, 0.0553], ["Ga", 0.6671, 0.167, 0.056], ["Ga", 0.8334, 0.5005, 0.0558], ["Ga", 0.0003, 0.8325, 0.0549], ["Ga", 0.0004, 0.3338, 0.0555], ["N", 0.0, 0.5, 0.0695], ["N", 0.1667, 0.8333, 0.0695], ["N", 0.0, 0.0, 0.0695], ["N", 0.1667, 0.3333, 0.0695], ["N", 0.3333, 0.6667, 0.0695], ["N", 0.3333, 0.1667, 0.0695], ["N", 0.5, 0.5, 0.0695], ["N", 0.6667, 0.8333, 0.0695], ["N", 0.5, 0.0, 0.0695], ["N", 0.6667, 0.3333, 0.0695], ["N", 0.8333, 0.6667, 0.0695], ["N", 0.8333, 0.1667, 0.0695], ["Ga", 0.0, 0.5, 0.1115], ["Ga", 0.1667, 0.8333, 0.1115], ["Ga", 0.0, 0.0, 0.1115], ["Ga", 0.1667, 0.3333, 0.1115], ["Ga", 0.3333, 0.6667, 0.1115], ["Ga", 0.3333, 0.1667, 0.1115], ["Ga", 0.5, 0.5, 0.1115], ["Ga", 0.6667, 0.8333, 0.1115], ["Ga", 0.5, 0.0, 0.1115], ["Ga", 0.6667, 0.3333, 0.1115], ["Ga", 0.8333, 0.6667, 0.1115], ["Ga", 0.8333, 0.1667, 0.1115], ["N", 0.1667, 0.6667, 0.1252], ["N", 0.3333, 1.0, 0.1252], ["N", 0.1667, 0.1667, 0.1252], ["N", 0.3333, 0.5, 0.1252], ["N", 0.5, 0.8333, 0.1252], ["N", 0.5, 0.3333, 0.1252], ["N", 0.6667, 0.6667, 0.1252], ["N", 0.8333, 1.0, 0.1252], ["N", 0.6667, 0.1667, 0.1252], ["N", 0.8333, 0.5, 0.1252], ["N", 0.0, 0.8333, 0.1252], ["N", 1.0, 0.3333, 0.1252], ["Ga", 0.1667, 0.6667, 0.1672], ["Ga", 0.3333, 1.0, 0.1672], ["Ga", 0.1667, 0.1667, 0.1672], ["Ga", 0.3333, 0.5, 0.1672], ["Ga", 0.5, 0.8333, 0.1672], ["Ga", 0.5, 0.3333, 0.1672], ["Ga", 0.6667, 0.6667, 0.1672], ["Ga", 0.8333, 1.0, 0.1672], ["Ga", 0.6667, 0.1667, 0.1672], ["Ga", 0.8333, 0.5, 0.1672], ["Ga", 0.0, 0.8333, 0.1672], ["Ga", 1.0, 0.3333, 0.1672], ["N", 0.0, 0.5, 0.181], ["N", 0.1667, 0.8333, 0.181], ["N", 0.0, 0.0, 0.181], ["N", 0.1667, 0.3333, 0.181], ["N", 0.3333, 0.6667, 0.181], ["N", 0.3333, 0.1667, 0.181], ["N", 0.5, 0.5, 0.181], ["N", 0.6667, 0.8333, 0.181], ["N", 0.5, 0.0, 0.181], ["N", 0.6667, 0.3333, 0.181], ["N", 0.8333, 0.6667, 0.181], ["N", 0.8333, 0.1667, 0.181], ["Ga", 0.0, 0.5, 0.223], ["Ga", 0.1667, 0.8333, 0.223], ["Ga", 0.0, 0.0, 0.223], ["Ga", 0.1667, 0.3333, 0.223], ["Ga", 0.3333, 0.6667, 0.223], ["Ga", 0.3333, 0.1667, 0.223], ["Ga", 0.5, 0.5, 0.223], ["Ga", 0.6667, 0.8333, 0.223], ["Ga", 0.5, 0.0, 0.223], ["Ga", 0.6667, 0.3333, 0.223], ["Ga", 0.8333, 0.6667, 0.223], ["Ga", 0.8333, 0.1667, 0.223], ["N", 0.1667, 0.6667, 0.2367], ["N", 0.3333, 1.0, 0.2367], ["N", 0.1667, 0.1667, 0.2367], ["N", 0.3333, 0.5, 0.2367], ["N", 0.5, 0.8333, 0.2367], ["N", 0.5, 0.3333, 0.2367], ["N", 0.6667, 0.6667, 0.2367], ["N", 0.8333, 1.0, 0.2367], ["N", 0.6667, 0.1667, 0.2367], ["N", 0.8333, 0.5, 0.2367], ["N", 0.0, 0.8333, 0.2367], ["N", 1.0, 0.3333, 0.2367], ["H", 0.3333, 1.0, 0.2586], ["H", 0.1667, 0.1667, 0.2586], ["H", 0.3333, 0.5, 0.2586], ["H", 0.5, 0.8333, 0.2586], ["H", 0.6667, 0.6667, 0.2586], ["H", 0.6667, 0.1667, 0.2586], ["H", 0.8333, 0.5, 0.2586], ["H", 0.0, 0.8333, 0.2586], ["H", 1.0, 0.3333, 0.2586], ["O", 0.8088, 0.1667, 0.6389], ["O", 0.8039, 0.0663, 0.742], ["Ta", 0.8701, 0.2278, 0.7143], ["O", 0.9722, 0.0626, 0.9186], ["Ta", 0.1558, 0.1714, 0.9364], ["O", 0.5156, 0.038, 0.6395], ["O", 0.9773, 0.6921, 0.849], ["Ta", 0.0508, 0.0325, 0.786], ["O", 0.5552, 0.193, 0.6916], ["O", 0.0293, 0.911, 0.813], ["O", 0.3556, 0.7001, 0.9612], ["O", 0.9899, 0.5015, 0.6398], ["O", 0.6637, 0.341, 0.9612], ["O", 0.1834, 0.3411, 0.6424], ["Ta", 0.861, 0.7026, 0.877], ["O", 0.4253, 0.4376, 0.7945], ["O", 0.6941, 0.6172, 0.8559], ["O", 0.4051, 0.2189, 0.7274], ["O", 0.6568, 0.4932, 0.9174], ["Nb", 0.4016, 0.9625, 0.7837], ["Ta", 0.2232, 0.725, 0.6747], ["O", 0.6118, 0.3807, 0.8262], ["O", 0.7642, 0.7797, 0.9053], ["O", 0.611, 0.7574, 0.7572], ["Ta", 0.2328, 0.3842, 0.8202], ["O", 0.7423, 0.9592, 0.8511], ["Ta", 0.2926, 0.4697, 0.8986], ["O", 0.8016, 0.6398, 0.9594], ["O", 0.9446, 0.9113, 0.7544], ["Ta", 0.6663, 0.1707, 0.6602], ["O", 0.3523, 0.2036, 0.9617], ["O", 0.0712, 0.0291, 0.9639], ["O", 0.022, 0.3705, 0.7369], ["O", 0.3419, 0.5457, 0.7443], ["Ta", 0.4331, 0.6473, 0.7784], ["O", 0.1733, 0.8017, 0.9575], ["Ta", 0.1417, 0.8788, 0.843], ["O", 0.4998, 0.1173, 0.8597], ["O", 0.9087, 0.0682, 0.7985], ["Ta", 0.6277, 0.5646, 0.8172], ["O", 0.2969, 0.3569, 0.691], ["O", 0.8436, 0.3296, 0.6848], ["O", 0.5087, 0.6508, 0.6858], ["Ta", 0.5847, 0.2019, 0.8263], ["O", 0.8233, 0.1767, 0.9607], ["Nb", 0.686, 0.1427, 0.9346], ["O", 0.2104, 0.0368, 0.7614], ["Ta", 0.3458, 0.0333, 0.8902], ["O", 0.2544, 0.8796, 0.8124], ["O", 0.1756, 0.3114, 0.9624], ["O", 0.4775, 0.4955, 0.6392], ["Ta", 0.2687, 0.0224, 0.7225], ["O", 0.5686, 0.3936, 0.757], ["O", 0.5431, 0.681, 0.8123], ["O", 0.31, 0.6383, 0.6423], ["O", 0.3963, 0.9117, 0.9141], ["O", 0.2295, 0.0641, 0.9134], ["O", 0.5727, 0.0449, 0.802], ["Ta", 0.8378, 0.4984, 0.9363], ["O", 0.7421, 0.2747, 0.7373], ["O", 0.2067, 0.2079, 0.8018], ["Ta", 0.3581, 0.5136, 0.6639], ["O", 0.9754, 0.5127, 0.9613], ["O", 0.2909, 0.1653, 0.6433], ["O", 0.7965, 0.3305, 0.9172], ["O", 0.5178, 0.4923, 0.9617], ["O", 0.6493, 0.8452, 0.6411], ["Ta", 0.6385, 0.658, 0.9365], ["Ta", 0.3796, 0.2735, 0.7684], ["O", 0.0289, 0.6334, 0.6877], ["O", 0.93, 0.6337, 0.9069], ["O", 0.4184, 0.0054, 0.7454], ["O", 0.5141, 0.1828, 0.9147], ["O", 0.3639, 0.3406, 0.9142], ["O", 0.4281, 0.8342, 0.6826], ["O", 0.2221, 0.5933, 0.9073], ["Ta", 0.8624, 0.1313, 0.8339], ["O", 0.6964, 0.3455, 0.6418], ["Nb", 0.2735, 0.7499, 0.9333], ["O", 0.2486, 0.0631, 0.8564], ["Ta", 0.8447, 0.9835, 0.8896], ["O", 0.2341, 0.8595, 0.7042], ["O", 0.7541, 0.8486, 0.7024], ["Ta", 0.1509, 0.1699, 0.6646], ["O", 0.9633, 0.1559, 0.8678], ["O", 0.5438, 0.037, 0.9611], ["O", 0.226, 0.2817, 0.7491], ["O", 0.1616, 0.0631, 0.6974], ["Ta", 0.8684, 0.5201, 0.6656], ["Ta", 0.499, 0.3229, 0.9359], ["O", 0.8372, 0.6411, 0.6429], ["O", 0.9615, 0.8965, 0.8704], ["Ta", 0.623, 0.328, 0.7213], ["O", 0.0469, 0.309, 0.8243], ["O", 0.7063, 0.0555, 0.6896], ["O", 0.7272, 0.4832, 0.6986], ["O", 0.4756, 0.6101, 0.9145], ["O", 0.0301, 0.2218, 0.6974], ["O", 0.222, 0.8424, 0.876], ["O", 0.1993, 0.8099, 0.6428], ["O", 0.77, 0.6472, 0.7948], ["O", 0.6592, 0.7956, 0.9616], ["O", 0.434, 0.1647, 0.7949], ["Ta", 0.1952, 0.4, 0.7218], ["Ta", 0.7762, 0.889, 0.7405], ["O", 0.7122, 0.0255, 0.9084], ["O", 0.7692, 0.2361, 0.8334], ["O", 0.135, 0.3134, 0.9094], ["O", 0.3052, 0.4454, 0.8579], ["O", 0.2219, 0.546, 0.6925], ["Ta", 0.6033, 0.8486, 0.6782], ["O", 0.3916, 0.7891, 0.7768], ["O", 0.0054, 0.0407, 0.6425], ["O", 0.2572, 0.5388, 0.8009]]}, "structure_after_r2scan": {"lattice_angstrom": [[9.567, 5.524, 0.0], [-9.567, 5.524, 0.0], [0.0, 0.0, 46.586]], "sites_fractional": [["Ga", 0.0027, 0.503, 0.603], ["Ga", 0.169, 0.8323, 0.603], ["Ga", 0.9991, 0.0032, 0.6032], ["Ga", 0.167, 0.3343, 0.6021], ["Ga", 0.3298, 0.6644, 0.6012], ["Ga", 0.3305, 0.1669, 0.6036], ["Ga", 0.5003, 0.4997, 0.6001], ["Ga", 0.6645, 0.8356, 0.603], ["Ga", 0.4998, 0.0032, 0.6005], ["Ga", 0.6716, 0.337, 0.601], ["Ga", 0.834, 0.6668, 0.6033], ["Ga", 0.833, 0.1679, 0.6007], ["N", 0.1667, 0.6675, 0.5877], ["N", 0.3309, 0.0018, 0.5889], ["N", 0.1658, 0.1676, 0.5883], ["N", 0.3326, 0.4999, 0.5875], ["N", 0.4973, 0.8332, 0.5888], ["N", 0.5001, 0.331, 0.5891], ["N", 0.6687, 0.6701, 0.5893], ["N", 0.832, 0.9988, 0.5887], ["N", 0.6668, 0.1692, 0.5867], ["N", 0.8367, 0.5036, 0.5879], ["N", 0.0016, 0.8359, 0.5905], ["N", 0.0019, 0.3362, 0.5888], ["Ga", 0.1664, 0.6666, 0.5464], ["Ga", 0.3325, 0.0004, 0.5469], ["Ga", 0.1666, 0.1669, 0.5468], ["Ga", 0.3325, 0.4997, 0.5461], ["Ga", 0.4997, 0.8331, 0.5467], ["Ga", 0.4997, 0.332, 0.5468], ["Ga", 0.6677, 0.6678, 0.5469], ["Ga", 0.8334, 0.9996, 0.5468], ["Ga", 0.6668, 0.1673, 0.5458], ["Ga", 0.8343, 0.5007, 0.5465], ["Ga", 0.0004, 0.8338, 0.5476], ["Ga", 0.0007, 0.3344, 0.5468], ["N", 0.0, 0.5, 0.5328], ["N", 0.1667, 0.8333, 0.5328], ["N", 0.0, 0.0, 0.5328], ["N", 0.1667, 0.3333, 0.5328], ["N", 0.3333, 0.6667, 0.5328], ["N", 0.3333, 0.1667, 0.5328], ["N", 0.5, 0.5, 0.5328], ["N", 0.6667, 0.8333, 0.5328], ["N", 0.5, 0.0, 0.5328], ["N", 0.6667, 0.3333, 0.5328], ["N", 0.8333, 0.6667, 0.5328], ["N", 0.8333, 0.1667, 0.5328], ["Ga", 0.0, 0.5, 0.4908], ["Ga", 0.1667, 0.8333, 0.4908], ["Ga", 0.0, 0.0, 0.4908], ["Ga", 0.1667, 0.3333, 0.4908], ["Ga", 0.3333, 0.6667, 0.4908], ["Ga", 0.3333, 0.1667, 0.4908], ["Ga", 0.5, 0.5, 0.4908], ["Ga", 0.6667, 0.8333, 0.4908], ["Ga", 0.5, 0.0, 0.4908], ["Ga", 0.6667, 0.3333, 0.4908], ["Ga", 0.8333, 0.6667, 0.4908], ["Ga", 0.8333, 0.1667, 0.4908], ["N", 0.1667, 0.6667, 0.477], ["N", 0.3333, 1.0, 0.477], ["N", 0.1667, 0.1667, 0.477], ["N", 0.3333, 0.5, 0.477], ["N", 0.5, 0.8333, 0.477], ["N", 0.5, 0.3333, 0.477], ["N", 0.6667, 0.6667, 0.477], ["N", 0.8333, 1.0, 0.477], ["N", 0.6667, 0.1667, 0.477], ["N", 0.8333, 0.5, 0.477], ["N", 0.0, 0.8333, 0.477], ["N", 1.0, 0.3333, 0.477], ["Ga", 0.1667, 0.6667, 0.435], ["Ga", 0.3333, 1.0, 0.435], ["Ga", 0.1667, 0.1667, 0.435], ["Ga", 0.3333, 0.5, 0.435], ["Ga", 0.5, 0.8333, 0.435], ["Ga", 0.5, 0.3333, 0.435], ["Ga", 0.6667, 0.6667, 0.435], ["Ga", 0.8333, 1.0, 0.435], ["Ga", 0.6667, 0.1667, 0.435], ["Ga", 0.8333, 0.5, 0.435], ["Ga", 0.0, 0.8333, 0.435], ["Ga", 1.0, 0.3333, 0.435], ["N", 0.0, 0.5, 0.4213], ["N", 0.1667, 0.8333, 0.4213], ["N", 0.0, 0.0, 0.4213], ["N", 0.1667, 0.3333, 0.4213], ["N", 0.3333, 0.6667, 0.4213], ["N", 0.3333, 0.1667, 0.4213], ["N", 0.5, 0.5, 0.4213], ["N", 0.6667, 0.8333, 0.4213], ["N", 0.5, 0.0, 0.4213], ["N", 0.6667, 0.3333, 0.4213], ["N", 0.8333, 0.6667, 0.4213], ["N", 0.8333, 0.1667, 0.4213], ["Ga", 0.0, 0.5, 0.3793], ["Ga", 0.1667, 0.8333, 0.3793], ["Ga", 0.0, 0.0, 0.3793], ["Ga", 0.1667, 0.3333, 0.3793], ["Ga", 0.3333, 0.6667, 0.3793], ["Ga", 0.3333, 0.1667, 0.3793], ["Ga", 0.5, 0.5, 0.3793], ["Ga", 0.6667, 0.8333, 0.3793], ["Ga", 0.5, 0.0, 0.3793], ["Ga", 0.6667, 0.3333, 0.3793], ["Ga", 0.8333, 0.6667, 0.3793], ["Ga", 0.8333, 0.1667, 0.3793], ["N", 0.1667, 0.6667, 0.3655], ["N", 0.3333, 1.0, 0.3655], ["N", 0.1667, 0.1667, 0.3655], ["N", 0.3333, 0.5, 0.3655], ["N", 0.5, 0.8333, 0.3655], ["N", 0.5, 0.3333, 0.3655], ["N", 0.6667, 0.6667, 0.3655], ["N", 0.8333, 1.0, 0.3655], ["N", 0.6667, 0.1667, 0.3655], ["N", 0.8333, 0.5, 0.3655], ["N", 0.0, 0.8333, 0.3655], ["N", 1.0, 0.3333, 0.3655], ["H", 0.3333, 1.0, 0.3436], ["H", 0.1667, 0.1667, 0.3436], ["H", 0.3333, 0.5, 0.3436], ["H", 0.5, 0.8333, 0.3436], ["H", 0.6667, 0.6667, 0.3436], ["H", 0.6667, 0.1667, 0.3436], ["H", 0.8333, 0.5, 0.3436], ["H", 0.0, 0.8333, 0.3436], ["H", 1.0, 0.3333, 0.3436], ["Ga", 0.9984, 0.4989, 0.0006], ["Ga", 0.1643, 0.8285, 0.997], ["Ga", 0.0046, 0.0006, 0.0009], ["Ga", 0.1675, 0.33, 0.0004], ["Ga", 0.3359, 0.669, 0.0004], ["Ga", 0.3302, 0.1657, 0.0014], ["Ga", 0.4994, 0.4967, 0.0014], ["Ga", 0.6661, 0.8304, 0.0001], ["Ga", 0.5033, 0.003, 0.9996], ["Ga", 0.6647, 0.3323, 0.0019], ["Ga", 0.8288, 0.6629, 0.9992], ["Ga", 0.8334, 0.1668, 0.0], ["N", 0.1669, 0.6655, 0.0132], ["N", 0.3309, 0.9961, 0.0121], ["N", 0.1676, 0.1666, 0.0159], ["N", 0.3337, 0.501, 0.0133], ["N", 0.5024, 0.8359, 0.0136], ["N", 0.4986, 0.3309, 0.0151], ["N", 0.6656, 0.6647, 0.0145], ["N", 0.8342, 0.9988, 0.0127], ["N", 0.6683, 0.1678, 0.0145], ["N", 0.8319, 0.4993, 0.0143], ["N", 0.999, 0.8281, 0.0124], ["N", 0.0007, 0.3329, 0.0133], ["Ga", 0.1667, 0.667, 0.0553], ["Ga", 0.3326, 0.9989, 0.0549], ["Ga", 0.167, 0.167, 0.0566], ["Ga", 0.3332, 0.5001, 0.0555], ["Ga", 0.5006, 0.834, 0.0556], ["Ga", 0.4998, 0.3331, 0.0564], ["Ga", 0.667, 0.6665, 0.0559], ["Ga", 0.8335, 0.9999, 0.0553], ["Ga", 0.6669, 0.1668, 0.056], ["Ga", 0.8331, 0.5004, 0.0558], ["Ga", 0.0001, 0.832, 0.0549], ["Ga", 0.0001, 0.3333, 0.0554], ["N", 0.0, 0.5, 0.0695], ["N", 0.1667, 0.8333, 0.0695], ["N", 0.0, 0.0, 0.0695], ["N", 0.1667, 0.3333, 0.0695], ["N", 0.3333, 0.6667, 0.0695], ["N", 0.3333, 0.1667, 0.0695], ["N", 0.5, 0.5, 0.0695], ["N", 0.6667, 0.8333, 0.0695], ["N", 0.5, 0.0, 0.0695], ["N", 0.6667, 0.3333, 0.0695], ["N", 0.8333, 0.6667, 0.0695], ["N", 0.8333, 0.1667, 0.0695], ["Ga", 0.0, 0.5, 0.1115], ["Ga", 0.1667, 0.8333, 0.1115], ["Ga", 0.0, 0.0, 0.1115], ["Ga", 0.1667, 0.3333, 0.1115], ["Ga", 0.3333, 0.6667, 0.1115], ["Ga", 0.3333, 0.1667, 0.1115], ["Ga", 0.5, 0.5, 0.1115], ["Ga", 0.6667, 0.8333, 0.1115], ["Ga", 0.5, 0.0, 0.1115], ["Ga", 0.6667, 0.3333, 0.1115], ["Ga", 0.8333, 0.6667, 0.1115], ["Ga", 0.8333, 0.1667, 0.1115], ["N", 0.1667, 0.6667, 0.1252], ["N", 0.3333, 1.0, 0.1252], ["N", 0.1667, 0.1667, 0.1252], ["N", 0.3333, 0.5, 0.1252], ["N", 0.5, 0.8333, 0.1252], ["N", 0.5, 0.3333, 0.1252], ["N", 0.6667, 0.6667, 0.1252], ["N", 0.8333, 1.0, 0.1252], ["N", 0.6667, 0.1667, 0.1252], ["N", 0.8333, 0.5, 0.1252], ["N", 0.0, 0.8333, 0.1252], ["N", 1.0, 0.3333, 0.1252], ["Ga", 0.1667, 0.6667, 0.1672], ["Ga", 0.3333, 1.0, 0.1672], ["Ga", 0.1667, 0.1667, 0.1672], ["Ga", 0.3333, 0.5, 0.1672], ["Ga", 0.5, 0.8333, 0.1672], ["Ga", 0.5, 0.3333, 0.1672], ["Ga", 0.6667, 0.6667, 0.1672], ["Ga", 0.8333, 1.0, 0.1672], ["Ga", 0.6667, 0.1667, 0.1672], ["Ga", 0.8333, 0.5, 0.1672], ["Ga", 0.0, 0.8333, 0.1672], ["Ga", 1.0, 0.3333, 0.1672], ["N", 0.0, 0.5, 0.181], ["N", 0.1667, 0.8333, 0.181], ["N", 0.0, 0.0, 0.181], ["N", 0.1667, 0.3333, 0.181], ["N", 0.3333, 0.6667, 0.181], ["N", 0.3333, 0.1667, 0.181], ["N", 0.5, 0.5, 0.181], ["N", 0.6667, 0.8333, 0.181], ["N", 0.5, 0.0, 0.181], ["N", 0.6667, 0.3333, 0.181], ["N", 0.8333, 0.6667, 0.181], ["N", 0.8333, 0.1667, 0.181], ["Ga", 0.0, 0.5, 0.223], ["Ga", 0.1667, 0.8333, 0.223], ["Ga", 0.0, 0.0, 0.223], ["Ga", 0.1667, 0.3333, 0.223], ["Ga", 0.3333, 0.6667, 0.223], ["Ga", 0.3333, 0.1667, 0.223], ["Ga", 0.5, 0.5, 0.223], ["Ga", 0.6667, 0.8333, 0.223], ["Ga", 0.5, 0.0, 0.223], ["Ga", 0.6667, 0.3333, 0.223], ["Ga", 0.8333, 0.6667, 0.223], ["Ga", 0.8333, 0.1667, 0.223], ["N", 0.1667, 0.6667, 0.2367], ["N", 0.3333, 1.0, 0.2367], ["N", 0.1667, 0.1667, 0.2367], ["N", 0.3333, 0.5, 0.2367], ["N", 0.5, 0.8333, 0.2367], ["N", 0.5, 0.3333, 0.2367], ["N", 0.6667, 0.6667, 0.2367], ["N", 0.8333, 1.0, 0.2367], ["N", 0.6667, 0.1667, 0.2367], ["N", 0.8333, 0.5, 0.2367], ["N", 0.0, 0.8333, 0.2367], ["N", 1.0, 0.3333, 0.2367], ["H", 0.3333, 1.0, 0.2586], ["H", 0.1667, 0.1667, 0.2586], ["H", 0.3333, 0.5, 0.2586], ["H", 0.5, 0.8333, 0.2586], ["H", 0.6667, 0.6667, 0.2586], ["H", 0.6667, 0.1667, 0.2586], ["H", 0.8333, 0.5, 0.2586], ["H", 0.0, 0.8333, 0.2586], ["H", 1.0, 0.3333, 0.2586], ["O", 0.811, 0.169, 0.6388], ["O", 0.8017, 0.0862, 0.7432], ["Ta", 0.8702, 0.2346, 0.7143], ["O", 0.9627, 0.0478, 0.9181], ["Ta", 0.1449, 0.1629, 0.9362], ["O", 0.517, 0.0396, 0.639], ["O", 0.9582, 0.6691, 0.8508], ["Ta", 0.0263, 0.9924, 0.7851], ["O", 0.5515, 0.2044, 0.6887], ["O", 0.9914, 0.8774, 0.8143], ["O", 0.3507, 0.6962, 0.9607], ["O", 0.0138, 0.5279, 0.6423], ["O", 0.6547, 0.3344, 0.9614], ["O", 0.1811, 0.3344, 0.6424], ["Ta", 0.8375, 0.6739, 0.8778], ["O", 0.4067, 0.3876, 0.8003], ["O", 0.6715, 0.5894, 0.8559], ["O", 0.4012, 0.182, 0.7305], ["O", 0.6497, 0.4864, 0.9173], ["Nb", 0.3574, 0.9371, 0.7844], ["Ta", 0.1971, 0.7011, 0.6708], ["O", 0.6156, 0.3635, 0.822], ["O", 0.7525, 0.7649, 0.9051], ["O", 0.5779, 0.7911, 0.765], ["Ta", 0.2137, 0.3468, 0.82], ["O", 0.7245, 0.9269, 0.8513], ["Ta", 0.2798, 0.4579, 0.898], ["O", 0.7947, 0.6315, 0.9597], ["O", 0.9137, 0.8902, 0.7526], ["Ta", 0.6672, 0.1703, 0.66], ["O", 0.3471, 0.1981, 0.9623], ["O", 0.0608, 0.0232, 0.964], ["O", 0.0214, 0.3768, 0.7363], ["O", 0.3375, 0.5435, 0.7442], ["Ta", 0.401, 0.6419, 0.7797], ["O", 0.1685, 0.7968, 0.9572], ["Ta", 0.1107, 0.8691, 0.8469], ["O", 0.4808, 0.1096, 0.8587], ["O", 0.8709, 0.0227, 0.795], ["Ta", 0.6032, 0.538, 0.8173], ["O", 0.2958, 0.3527, 0.6908], ["O", 0.8426, 0.3325, 0.684], ["O", 0.5018, 0.6451, 0.6851], ["Ta", 0.5675, 0.1776, 0.8244], ["O", 0.8163, 0.1677, 0.9605], ["Nb", 0.6787, 0.1348, 0.9344], ["O", 0.1795, 0.9823, 0.7614], ["Ta", 0.3346, 0.0263, 0.8905], ["O", 0.2246, 0.88, 0.8156], ["O", 0.1689, 0.3056, 0.9621], ["O", 0.4757, 0.491, 0.6387], ["Ta", 0.2522, 0.9909, 0.7226], ["O", 0.5406, 0.4019, 0.7526], ["O", 0.4997, 0.6384, 0.8128], ["O", 0.3023, 0.6278, 0.6408], ["O", 0.3906, 0.9049, 0.9134], ["O", 0.2245, 0.058, 0.9154], ["O", 0.5282, 0.0042, 0.8029], ["Ta", 0.8306, 0.4902, 0.9374], ["O", 0.7323, 0.2834, 0.7357], ["O", 0.1776, 0.1705, 0.7984], ["Ta", 0.3544, 0.5074, 0.663], ["O", 0.97, 0.5041, 0.9616], ["O", 0.2944, 0.1635, 0.643], ["O", 0.7864, 0.3214, 0.9177], ["O", 0.5095, 0.485, 0.9617], ["O", 0.6472, 0.8453, 0.6425], ["Ta", 0.6259, 0.6484, 0.9364], ["Ta", 0.3678, 0.2616, 0.7671], ["O", 0.0132, 0.6269, 0.6892], ["O", 0.9217, 0.6192, 0.9075], ["O", 0.3883, 0.9555, 0.7452], ["O", 0.5059, 0.176, 0.9144], ["O", 0.355, 0.3333, 0.9141], ["O", 0.4089, 0.8194, 0.6801], ["O", 0.2139, 0.5844, 0.9073], ["Ta", 0.8408, 0.0937, 0.8315], ["O", 0.7061, 0.3508, 0.6408], ["Nb", 0.2669, 0.7436, 0.9327], ["O", 0.2265, 0.0564, 0.8591], ["Ta", 0.8302, 0.9674, 0.8899], ["O", 0.2172, 0.8401, 0.701], ["O", 0.7101, 0.8457, 0.7105], ["Ta", 0.1552, 0.1642, 0.6648], ["O", 0.9464, 0.1258, 0.8659], ["O", 0.5362, 0.0309, 0.9609], ["O", 0.2223, 0.272, 0.7471], ["O", 0.1649, 0.0598, 0.6977], ["Ta", 0.8565, 0.5199, 0.666], ["Ta", 0.4895, 0.3144, 0.9359], ["O", 0.8353, 0.6437, 0.6425], ["O", 0.9458, 0.8719, 0.8709], ["Ta", 0.6096, 0.329, 0.7198], ["O", 0.0246, 0.264, 0.8224], ["O", 0.6961, 0.0571, 0.6897], ["O", 0.718, 0.4864, 0.6969], ["O", 0.4657, 0.6009, 0.9141], ["O", 0.0259, 0.2209, 0.6979], ["O", 0.2027, 0.8345, 0.8783], ["O", 0.194, 0.8116, 0.6416], ["O", 0.735, 0.6336, 0.793], ["O", 0.6523, 0.7893, 0.9613], ["O", 0.4217, 0.1479, 0.792], ["Ta", 0.191, 0.397, 0.7211], ["Ta", 0.7509, 0.9015, 0.7475], ["O", 0.7039, 0.0171, 0.9081], ["O", 0.7465, 0.1962, 0.8309], ["O", 0.1222, 0.3012, 0.9088], ["O", 0.2833, 0.4253, 0.8575], ["O", 0.2131, 0.5348, 0.6914], ["Ta", 0.5861, 0.8436, 0.6791], ["O", 0.3164, 0.7463, 0.7837], ["O", 0.0083, 0.0362, 0.6427], ["O", 0.2275, 0.4856, 0.7975]]}, "definitions": "The barrier for holes is the channel's valence edge less the insulator's, and that for electrons is the insulator's conduction edge less the channel's. By our own rule, the glass's valence edge passes over one filled level for every 20 anions, which in oxides usually puts it 0.2 to 0.7 eV under the highest, and with nitrogen can put it further. Its conduction edge passes over up to as many empty levels that are spread over fewer than ten atoms.", "run_times": ["r²SCAN and HSE06 on the channel's crystal (4 atoms): 11 s on 16 vCPUs (Intel Xeon).", "melt, quench and vibrations of the glass with PET-MAD, 6 runs (98 atoms): 965 to 2,458 s each on 4 vCPUs (AMD EPYC, Intel Xeon).", "r²SCAN relaxation of the glass in the DFT code, 6 runs (98 atoms): 195 to 579 s each on 16 vCPUs (AMD EPYC, Intel Xeon).", "levels of the glass in the DFT code, once with HSE06 and twice with dielectric-dependent PBE0, 6 runs (98 atoms): 255 to 442 s each on 16 vCPUs (AMD EPYC, Intel Xeon).", "melt and quench of the insulator on the channel with PET-MAD, 10 runs (282 atoms): 638 to 1,809 s each on 16 vCPUs (AMD EPYC, Intel Xeon).", "r²SCAN relaxation of the stack in the DFT code, 10 runs (372 atoms): 343 to 1,352 s each on 16 vCPUs (AMD EPYC, Intel Xeon)."]}